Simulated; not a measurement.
{"formula": "GaV4Se8", "space_group": "F-43m", "property": "a calculation that gave no result", "of": "relaxed structure and ground state", "method": {"name": "r²SCAN-L", "program": "VASP 6.6.1", "in_general": "The crystal is relaxed with density functional theory in VASP, a plane-wave PAW code, using r²SCAN-L, a meta-GGA functional that takes the density's Laplacian in place of the orbitals' kinetic energy, with spin. DFT starts from a learned potential's guess (PET-MAD or PET-OMat) where that lies near the starting structure, and from the starting structure too where the guess goes far. A few collinear magnetic orders are tried wherever a moment survives, and the relaxation keeps the starting symmetry unless such an order lowers it. All this is at 0 K, for perfectly ordered crystals, without zero-point energy, spin–orbit coupling, a Hubbard U or long-range dispersion forces. VASP gives the energies, forces and stresses, and our own optimiser moves the atoms and the cell, with the stress corrected for the finite cutoff. With moments it converges badly in VASP at these settings. In our tests on 16 small magnets a tenth of its runs failed, and only four crystals had a result after four or more hours on 16 CPUs. Four elements that it doesn't take here converged in it to energies that seem too low by over 0.1 eV per atom, and a compound could do the same."}, "notes": ["Its times may leave out other runs that it had begun."], "structure": {"relaxed_in": null, "starting_structure": "a measured one from the Crystallography Open Database", "before_relaxation": {"space_group": "F-43m", "cell": {"a": 10.135}, "sites": [["Ga", "4a", 0, 0, 0], ["V", "16e", 0.3966, 0.3966, 0.3966], ["Se", "16e", 0.1363, 0.1363, 0.1363], ["Se", "16e", 0.6322, 0.6322, 0.6322]]}}, "notes_on_the_results": {"notes": ["The electrons settled in another state when the bands were calculated."]}, "run_times": {"this_calculation": ["VASP, r²SCAN-L single point, 5 runs (13 atoms, light settings): from 3.1 min (5×5×5 k-mesh) to 27 min (5×5×5 k-mesh, spin-polarised) on 4 vCPUs (AMD EPYC), summing to 62 min.", "VASP, r²SCAN-L single point, 5 runs (spin-polarised): from 5.8 min (13 atoms, 5×5×5 k-mesh, light settings) to 4.1 h (13 atoms, 6×6×6 k-mesh) on 16 vCPUs, summing to 5.4 h.", "The learned potential PET-OMat, finite-difference Hessian to precondition DFT's relaxation, 2 runs (13 atoms): 9 to 14 s each on 4 vCPUs.", "VASP, r²SCAN-L relaxation, 2 runs (13 atoms, spin-polarised): 34 min (5×5×5 k-mesh, 4 steps) and 46 min (6×6×6 k-mesh, 3 steps) on 16 vCPUs.", "VASP, r²SCAN-L relaxation, with its SCF unconverged (13 atoms, 6×6×6 k-mesh, spin-polarised): 2.1 h on 16 vCPUs (AMD EPYC).", "VASP, check of an input that wasn't run, unfinished: 2 s on 16 vCPUs (AMD EPYC).", "VASP, r²SCAN-L single point, unfinished (26 atoms, 108 k-points, spin-polarised): 6.0 h on 16 vCPUs (AMD EPYC).", "VASP, r²SCAN-L single point with band energies, 3 runs (13 atoms, 6×6×6 k-mesh, bands at 91 k-points, spin-polarised): 27 to 53 min each on 16 vCPUs (AMD EPYC), summing to 2.0 h.", "Together these used 273 vCPU-hours."]}}